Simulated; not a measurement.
{"formula": "Ba3CoRu2O9", "space_group": "P-3m1", "property": "magnetic ground state among collinear orders", "method": {"name": "r²SCAN+U (U = 2.3 eV on Co)", "program": "dft", "known_error": "On oxides and halides with a U in our tests, it told rightly whether a magnet has a net moment or is an antiferromagnet in 158 of 184, missed measured ordered moments by 0.3 μB on average, and gave an order to 10 of 11 that really have none. Its competing phases and elements may have used any of our builds. Put on one zero, their energies agreed within 0.13 meV per atom in nine of ten, but about one magnetic run in fifty ended in another state."}, "notes": ["The moments are spins alone, and a site's is that within a sphere whose radius is about 0.4 of its atom's shortest bond. That holds only a third to three quarters of a 4d or 5d ion's spin.", "A label such as O2 counts that element's sites, in the structure's order."], "caution": "Some of these results are doubtful; see the notes after them.", "values": {"magnetic_order": "antiferromagnetic", "kind_of_order_is_decided_in_this_method": true, "net_moment_μB_per_formula_unit": 0.0, "site_moments_μB": {"Co": [2.64, -2.64], "Ru": [1.43, -1.43], "O2": [0.19, -0.19]}, "list_of_orders": [{"order": "the ground state's order (spins opposed in none of the Co–Ru pairs at 4.01 Å and all of the Ru–Ru pairs at 4.08 Å)", "energy_meV_per_magnetic_atom": -62}, {"order": "spins opposed in half of the Co–Ru pairs at 4.01 Å and all of the Ru–Ru pairs at 4.08 Å", "energy_meV_per_magnetic_atom": -48}, {"order": "spins opposed in 1/3 of the Co–Ru pairs at 4.01 Å and 2/3 of the Ru–Ru pairs at 4.08 Å", "energy_meV_per_magnetic_atom": -41}, {"order": "spins opposed in all of the Co–Ru pairs at 4.01 Å and all of the Ru–Ru pairs at 4.08 Å", "energy_meV_per_magnetic_atom": -18.8}, {"order": "parallel spins", "energy_meV_per_magnetic_atom": 0}, {"order": "Co opposed to Ru (spins opposed in all of the Co–Ru pairs at 4.01 Å and none of the Ru–Ru pairs at 4.08 Å)", "energy_meV_per_magnetic_atom": 56}]}, "structure": {"cell": {"a": 5.693, "c": 6.98}, "sites": [["Ba", "1a", 0, 0, 0], ["Ba", "2d", "1/3", "2/3", 0.3363], ["Co", "1b", 0, 0, 0.5], ["Ru", "2d", "1/3", "2/3", 0.8309], ["O", "3e", 0.5, 0, 0], ["O", "6i", 0.1731, 0.8269, 0.6756]], "relaxed_in": "r²SCAN+U (U = 2.3 eV on Co)", "starting_structure": "a calculated one from the Alexandria database"}, "ground_state": {"method": "r²SCAN+U", "program": "dft", "energy_above_hull_meV_per_atom": 10}, "notes_on_the_results": {"notes": ["By their coarse meshes of k-points, the list's energies can be several meV off.", "The crystal lies 10 meV per atom above another structure of this formula, one from the Materials Project in space group P6_3/mmc.", "Spins are parallel out to 4.02 Å, and opposed in all of the Ru–Ru pairs at 4.05 Å and in none at 5.67 Å. The spins form (001) layers 2.4 Å apart, three up and three down. The pairs that O bridges at over 140° are Co–O–Ru at 4.02 Å (179°), all parallel; and Ru–O–Ru at 4.05 Å (180°), all opposed.", "This is the lowest state found from ten collinear starts. The list's distances and energies, per Co or Ru atom, are from rougher runs with fewer k-points, on the structure relaxed from parallel spins. With the two compared states relaxed and with the full k-points, this state lies 67 meV per Co or Ru atom below parallel spins. The list leaves out further states, from −26 up.", "The electrons with a U may settle in several states, and this is the lowest that a search found in this cell. The orbitals with a U have less symmetry than the starting structure, and the atoms were free to follow. A run that starts from free atoms' orbitals, with high parallel spins, ends instead in a metal. That lies 36 meV per atom above the lowest state that a search of the orbitals finds, with both on a starting guess that a learned potential had relaxed and DFT hadn't.", "The crystal has moments on Ru, which has no U, and in our tests on such compounds the gap in r²SCAN+U was typically a third of HSE06's.", "The ground state leaves out spin–orbit coupling, which is strong on Ru, and can change or remove the moments, and with them the order and any gap."]}}